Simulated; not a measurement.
{"material": "amorphous Y₀.₉Hf₀.₁O₁.₅₅ on Ge", "family": "amorphous oxides melted in DFT on cubic channels", "design": {"channel": "Ge", "host": "Y", "guest": "Hf", "share": 0.1, "nitrogen": 0}, "what": "one periodic stack of amorphous Y₀.₉Hf₀.₁O₁.₅₅ and Ge(001), with two interfaces", "formula": "Hf5Y42Ge88O89", "method": "A stack is periodic, with two abrupt interfaces on Ge(001), and has no native oxide, interlayer, hydrogen or fixed charge. The insulator has just enough extra anions to take the electrons of the faces' cut bonds. The insulator was first melted and quenched between the faces by the learned potential PET-MAD. It was melted again by Langevin dynamics in r²SCAN (420 eV, Γ point, steps of 3 fs, every mass set to 25 u), for 3.6 ps at 4500 K, and cooled over 8.1 ps. The channel was held as the potential had left it, and its outer three planes were freed below 1100 K. Then r²SCAN relaxed it for up to about eight steps at one k-point, with the channel's inner planes held, and lined up the two sides by the potentials at their atoms. The insulator's edges are medians over 6 cells of the glass alone, which PET-MAD quenched and r²SCAN relaxed. They are from PBE0 with 1/ε∞ of exact exchange, in one snapshot of PET-MAD's zero-point and 300 K vibrations. The channel's edges are HSE06's at r²SCAN's lattice, with the valence edge raised as spin–orbit coupling raises r²SCAN's. The code is our DFT code, but for the channel's lattice and spin–orbit shift and the glass's ε∞, which are VASP's.", "check_against_measurements": {"summary": "This method failed its check, on eight pairs whose measured values were already known, all by internal photoemission in one group. The insulator's conduction edge over the channel's valence edge was 0.46 eV off about its mean miss (root mean square), where 0.35 was asked. The same stacks gave about 0.6 without the DFT melt, and one value for every pair would give 0.22. The edge lay 0.4 eV too low on silicon, on average, with ZrO₂'s 0.9 eV too low, and 0.4 eV too high on Ge and GaAs. Barriers for holes weren't scored. The channel's gap, which the barrier for electrons subtracts, is unchecked, as are the density, the permittivity and the bonds.", "properties": {}}, "caveats": ["The channel's faces keep much of the shape that the potential gave them. In trials, about three quarters of silicon's bonds to the insulator outlasted the DFT melt, and a third of Ge's and GaAs's. A silica-rich glass may melt only in part, as half or more of a silica layer's bonds outlasted it too.", "A stack has a gap if r²SCAN gives it over 0.3 eV at its one k-point. The others are averaged in, and the mean is unsound if they are the majority.", "By our own rule, a cell is partly crystallised if its cations' strongest Bragg peak is over half a perfect crystal's. Glassy ones have 0.15 to 0.4 of it, and some lie between.", "The hybrid's gaps of these glasses can miss those of real films by about 2 eV either way. Silica's is 9.9 eV against a measured 8.9 (Afanas'ev and Stesmans, 2000)."], "this_stack": {"electron_barrier_ev": 2.337, "hole_barrier_ev": 2.791, "r2scan_gap_at_one_k_point_ev": 1.01}, "mean_of_all_stacks": {"electron_barrier_ev": 2.352, "hole_barrier_ev": 2.776, "percent_with_a_gap": 100.0}, "partly_crystallised": false, "strongest_bragg_peak_of_the_cations": 0.208, "mean_atom_of_the_channel_faces": {"bonds_to_insulator_anions": 2.0, "bonds_to_insulator_cations": 0.0, "bonds_along_the_face": 0.125, "share_with_under_four_bonds": 0.0}, "largest_force_left_ev_angstrom": 0.654, "without_the_dft_melt": {"electron_barrier_ev": 2.57, "hole_barrier_ev": 2.558}, "share_of_face_bonds_that_outlasted_the_dft_melt": 0.38, "share_of_insulator_bonds_that_outlasted_it": 0.19, "oxygen_oxygen_bonds": 0, "structure_from_learned_potential": {"lattice_angstrom": [[11.361, 0.0, 0.0], [0.0, 11.361, 0.0], [0.0, 0.0, 31.967]], "sites_fractional": [["Ge", 0.0011, 0.9632, 0.4346], ["Ge", 0.2991, 0.2876, 0.4448], ["Ge", 0.0112, 0.522, 0.44], ["Ge", 0.2233, 0.7296, 0.4554], ["Ge", 0.5247, 0.0165, 0.4481], ["Ge", 0.7126, 0.2485, 0.4572], ["Ge", 0.4697, 0.4586, 0.4502], ["Ge", 0.7689, 0.7644, 0.4406], ["Ge", 0.1365, 0.3775, 0.4029], ["Ge", 0.3825, 0.1269, 0.4018], ["Ge", 0.1415, 0.8514, 0.3968], ["Ge", 0.3761, 0.6239, 0.4098], ["Ge", 0.6197, 0.3724, 0.4018], ["Ge", 0.8952, 0.1177, 0.3985], ["Ge", 0.6307, 0.8831, 0.4005], ["Ge", 0.8781, 0.6306, 0.3953], ["Ge", 0.0091, 0.2564, 0.3565], ["Ge", 0.2538, 0.0006, 0.3571], ["Ge", 0.0024, 0.7505, 0.3521], ["Ge", 0.2546, 0.5069, 0.3579], ["Ge", 0.5023, 0.2476, 0.3551], ["Ge", 0.7517, 0.0051, 0.3554], ["Ge", 0.499, 0.7506, 0.3601], ["Ge", 0.7487, 0.4978, 0.3568], ["Ge", 0.125, 0.125, 0.311], ["Ge", 0.375, 0.375, 0.311], ["Ge", 0.125, 0.625, 0.311], ["Ge", 0.375, 0.875, 0.311], ["Ge", 0.625, 0.125, 0.311], ["Ge", 0.875, 0.375, 0.311], ["Ge", 0.625, 0.625, 0.311], ["Ge", 0.875, 0.875, 0.311], ["Ge", 0.0, 0.0, 0.2665], ["Ge", 0.25, 0.25, 0.2665], ["Ge", 0.0, 0.5, 0.2665], ["Ge", 0.25, 0.75, 0.2665], ["Ge", 0.5, 0.0, 0.2665], ["Ge", 0.75, 0.25, 0.2665], ["Ge", 0.5, 0.5, 0.2665], ["Ge", 0.75, 0.75, 0.2665], ["Ge", 0.125, 0.375, 0.2221], ["Ge", 0.375, 0.125, 0.2221], ["Ge", 0.125, 0.875, 0.2221], ["Ge", 0.375, 0.625, 0.2221], ["Ge", 0.625, 0.375, 0.2221], ["Ge", 0.875, 0.125, 0.2221], ["Ge", 0.625, 0.875, 0.2221], ["Ge", 0.875, 0.625, 0.2221], ["Ge", 0.0, 0.25, 0.1777], ["Ge", 0.25, 0.0, 0.1777], ["Ge", 0.0, 0.75, 0.1777], ["Ge", 0.25, 0.5, 0.1777], ["Ge", 0.5, 0.25, 0.1777], ["Ge", 0.75, 0.0, 0.1777], ["Ge", 0.5, 0.75, 0.1777], ["Ge", 0.75, 0.5, 0.1777], ["Ge", 0.125, 0.125, 0.1333], ["Ge", 0.375, 0.375, 0.1333], ["Ge", 0.125, 0.625, 0.1333], ["Ge", 0.375, 0.875, 0.1333], ["Ge", 0.625, 0.125, 0.1333], ["Ge", 0.875, 0.375, 0.1333], ["Ge", 0.625, 0.625, 0.1333], ["Ge", 0.875, 0.875, 0.1333], ["Ge", 0.0043, 0.9939, 0.0891], ["Ge", 0.255, 0.2449, 0.0879], ["Ge", 0.0031, 0.4977, 0.0885], ["Ge", 0.2499, 0.7524, 0.0862], ["Ge", 0.4899, 0.0094, 0.0859], ["Ge", 0.7467, 0.2493, 0.0848], ["Ge", 0.5042, 0.4956, 0.0873], ["Ge", 0.7468, 0.7564, 0.0886], ["Ge", 0.1324, 0.3733, 0.0444], ["Ge", 0.385, 0.1479, 0.0361], ["Ge", 0.1227, 0.8762, 0.039], ["Ge", 0.3917, 0.634, 0.045], ["Ge", 0.6156, 0.3703, 0.0353], ["Ge", 0.8819, 0.1184, 0.0456], ["Ge", 0.6278, 0.8917, 0.0433], ["Ge", 0.8774, 0.6284, 0.0477], ["Ge", 0.014, 0.2332, 0.002], ["Ge", 0.2313, 0.0254, 0.9968], ["Ge", 0.9732, 0.7594, 0.9955], ["Ge", 0.2705, 0.5009, 0.0045], ["Ge", 0.4942, 0.3248, 0.9664], ["Ge", 0.7792, 0.9861, 0.9969], ["Ge", 0.534, 0.746, 0.9983], ["Ge", 0.7391, 0.5269, 0.0016], ["O", 0.6436, 0.4181, 0.5754], ["O", 0.4054, 0.1295, 0.5513], ["O", 0.6753, 0.6178, 0.8722], ["O", 0.7749, 0.8476, 0.8747], ["O", 0.0786, 0.216, 0.7228], ["O", 0.8298, 0.5308, 0.6558], ["Y", 0.4449, 0.3886, 0.7688], ["O", 0.9535, 0.253, 0.6331], ["O", 0.4746, 0.553, 0.8128], ["O", 0.2226, 0.0873, 0.882], ["O", 0.8142, 0.5079, 0.9533], ["Y", 0.112, 0.4038, 0.7444], ["O", 0.7623, 0.8815, 0.5552], ["O", 0.9811, 0.9904, 0.8884], ["O", 0.7438, 0.8255, 0.6477], ["O", 0.1577, 0.5566, 0.5899], ["O", 0.4421, 0.8305, 0.7115], ["O", 0.4039, 0.3299, 0.844], ["O", 0.6108, 0.1332, 0.4728], ["Y", 0.5083, 0.6843, 0.758], ["O", 0.9955, 0.5622, 0.7214], ["Y", 0.5821, 0.8158, 0.5417], ["O", 0.9353, 0.2928, 0.959], ["O", 0.6932, 0.0331, 0.7036], ["O", 0.7083, 0.7052, 0.4854], ["O", 0.4364, 0.3219, 0.6955], ["O", 0.108, 0.1202, 0.9759], ["O", 0.562, 0.223, 0.7665], ["O", 0.1501, 0.5567, 0.7934], ["Y", 0.8205, 0.6773, 0.6042], ["Hf", 0.7826, 0.0238, 0.8853], ["O", 0.609, 0.8512, 0.7843], ["Y", 0.5756, 0.9053, 0.6703], ["O", 0.6543, 0.652, 0.9794], ["Y", 0.7546, 0.7122, 0.8129], ["Hf", 0.1233, 0.9449, 0.8583], ["O", 0.7694, 0.0547, 0.9487], ["Y", 0.2606, 0.2763, 0.5611], ["O", 0.7558, 0.0861, 0.8226], ["O", 0.1471, 0.3422, 0.9322], ["Y", 0.0056, 0.1791, 0.5191], ["Y", 0.0749, 0.1016, 0.621], ["O", 0.4166, 0.2219, 0.9342], ["O", 0.8566, 0.8132, 0.7574], ["Y", 0.0975, 0.0095, 0.7509], ["O", 0.8727, 0.4904, 0.5713], ["Y", 0.4259, 0.9446, 0.7797], ["O", 0.1588, 0.0923, 0.5562], ["Y", 0.3544, 0.4904, 0.6716], ["O", 0.6772, 0.1872, 0.6047], ["Y", 0.7972, 0.3658, 0.6193], ["O", 0.0557, 0.0172, 0.4828], ["Y", 0.289, 0.6954, 0.5935], ["O", 0.9257, 0.0579, 0.5644], ["O", 0.6593, 0.3652, 0.8519], ["O", 0.0871, 0.3372, 0.5382], ["Y", 0.0377, 0.5299, 0.5398], ["O", 0.4205, 0.0672, 0.834], ["O", 0.9189, 0.4507, 0.8844], ["O", 0.5536, 0.9351, 0.6015], ["O", 0.2915, 0.8772, 0.6154], ["O", 0.1956, 0.5934, 0.968], ["O", 0.3704, 0.4282, 0.9689], ["Y", 0.4104, 0.0492, 0.9054], ["O", 0.9238, 0.6261, 0.819], ["Hf", 0.0239, 0.4799, 0.8356], ["O", 0.4565, 0.0722, 0.6742], ["Y", 0.7791, 0.7079, 0.9226], ["Y", 0.9074, 0.8461, 0.6853], ["O", 0.8858, 0.8688, 0.4586], ["O", 0.431, 0.5736, 0.6172], ["O", 0.9105, 0.0788, 0.7544], ["Y", 0.0679, 0.5684, 0.6547], ["Y", 0.777, 0.3471, 0.91], ["O", 0.3887, 0.5787, 0.8918], ["Y", 0.2728, 0.1967, 0.6981], ["O", 0.2755, 0.3122, 0.7633], ["O", 0.8561, 0.1847, 0.4495], ["O", 0.8445, 0.847, 0.9796], ["O", 0.4286, 0.6899, 0.5446], ["Y", 0.9022, 0.1814, 0.6953], ["O", 0.2844, 0.0624, 0.7575], ["Y", 0.383, 0.0445, 0.6124], ["Y", 0.0294, 0.4947, 0.9382], ["Y", 0.7473, 0.5135, 0.5181], ["O", 0.2902, 0.9457, 0.954], ["O", 0.7579, 0.3147, 0.6939], ["O", 0.1476, 0.5356, 0.8784], ["Y", 0.8151, 0.4913, 0.7248], ["O", 0.1812, 0.4189, 0.6817], ["O", 0.2383, 0.6634, 0.6626], ["Y", 0.3017, 0.7357, 0.9346], ["O", 0.4796, 0.7887, 0.9495], ["Hf", 0.5485, 0.5004, 0.8671], ["O", 0.9174, 0.0184, 0.6552], ["O", 0.9506, 0.707, 0.549], ["Hf", 0.5062, 0.535, 0.5637], ["O", 0.5509, 0.4952, 0.4954], ["O", 0.3626, 0.7755, 0.793], ["O", 0.9735, 0.6909, 0.9452], ["Y", 0.2765, 0.0173, 0.5096], ["O", 0.2562, 0.203, 0.6251], ["O", 0.4187, 0.3792, 0.555], ["Y", 0.0558, 0.1884, 0.9071], ["O", 0.2222, 0.825, 0.4981], ["O", 0.1165, 0.6136, 0.4702], ["O", 0.6912, 0.5995, 0.7601], ["Y", 0.5875, 0.2046, 0.6985], ["Y", 0.2604, 0.1888, 0.8173], ["O", 0.4172, 0.5446, 0.7297], ["O", 0.9793, 0.7345, 0.6392], ["O", 0.9364, 0.3822, 0.7814], ["Y", 0.5731, 0.2507, 0.551], ["Y", 0.9339, 0.8796, 0.5287], ["O", 0.0863, 0.834, 0.7183], ["Y", 0.581, 0.1939, 0.8349], ["O", 0.6082, 0.075, 0.8893], ["O", 0.5795, 0.4022, 0.9275], ["O", 0.1049, 0.8573, 0.8051], ["Y", 0.2555, 0.8455, 0.6834], ["O", 0.2392, 0.8092, 0.8778], ["O", 0.0978, 0.3069, 0.8414], ["O", 0.0896, 0.0849, 0.8152], ["O", 0.8717, 0.1973, 0.8798], ["O", 0.9174, 0.4815, 0.481], ["Y", 0.0324, 0.7106, 0.7694], ["Y", 0.9308, 0.2012, 0.8109], ["Y", 0.2949, 0.4005, 0.9], ["O", 0.4672, 0.9393, 0.4911], ["O", 0.2452, 0.2036, 0.4874], ["O", 0.1777, 0.0281, 0.677], ["Y", 0.7672, 0.0132, 0.6052], ["Y", 0.2853, 0.65, 0.8344], ["O", 0.6568, 0.6449, 0.564], ["Y", 0.751, 0.9754, 0.7662], ["O", 0.7287, 0.3086, 0.5069]]}, "structure_after_r2scan_melt": {"lattice_angstrom": [[11.361, 0.0, 0.0], [0.0, 11.361, 0.0], [0.0, 0.0, 31.967]], "sites_fractional": [["Ge", 0.0027, 0.9682, 0.4423], ["Ge", 0.3172, 0.3076, 0.4498], ["Ge", 0.0223, 0.5036, 0.4487], ["Ge", 0.2371, 0.7113, 0.4495], ["Ge", 0.5213, 0.0258, 0.4453], ["Ge", 0.7196, 0.2639, 0.4611], ["Ge", 0.4873, 0.4698, 0.4468], ["Ge", 0.7685, 0.7733, 0.4402], ["Ge", 0.1431, 0.3732, 0.4047], ["Ge", 0.3769, 0.1372, 0.404], ["Ge", 0.136, 0.856, 0.4007], ["Ge", 0.3823, 0.6173, 0.404], ["Ge", 0.6313, 0.3733, 0.4017], ["Ge", 0.8989, 0.1202, 0.4023], ["Ge", 0.6294, 0.8893, 0.3989], ["Ge", 0.8815, 0.621, 0.404], ["Ge", 0.0091, 0.2531, 0.3573], ["Ge", 0.255, 0.9994, 0.3587], ["Ge", 0.9983, 0.7451, 0.3553], ["Ge", 0.2529, 0.5035, 0.3557], ["Ge", 0.5007, 0.2489, 0.3553], ["Ge", 0.756, 0.0115, 0.3558], ["Ge", 0.5007, 0.7538, 0.3578], ["Ge", 0.757, 0.5029, 0.3581], ["Ge", 0.125, 0.125, 0.311], ["Ge", 0.375, 0.375, 0.311], ["Ge", 0.125, 0.625, 0.311], ["Ge", 0.375, 0.875, 0.311], ["Ge", 0.625, 0.125, 0.311], ["Ge", 0.875, 0.375, 0.311], ["Ge", 0.625, 0.625, 0.311], ["Ge", 0.875, 0.875, 0.311], ["Ge", 0.0, 0.0, 0.2665], ["Ge", 0.25, 0.25, 0.2665], ["Ge", 0.0, 0.5, 0.2665], ["Ge", 0.25, 0.75, 0.2665], ["Ge", 0.5, 0.0, 0.2665], ["Ge", 0.75, 0.25, 0.2665], ["Ge", 0.5, 0.5, 0.2665], ["Ge", 0.75, 0.75, 0.2665], ["Ge", 0.125, 0.375, 0.2221], ["Ge", 0.375, 0.125, 0.2221], ["Ge", 0.125, 0.875, 0.2221], ["Ge", 0.375, 0.625, 0.2221], ["Ge", 0.625, 0.375, 0.2221], ["Ge", 0.875, 0.125, 0.2221], ["Ge", 0.625, 0.875, 0.2221], ["Ge", 0.875, 0.625, 0.2221], ["Ge", 0.0, 0.25, 0.1777], ["Ge", 0.25, 0.0, 0.1777], ["Ge", 0.0, 0.75, 0.1777], ["Ge", 0.25, 0.5, 0.1777], ["Ge", 0.5, 0.25, 0.1777], ["Ge", 0.75, 0.0, 0.1777], ["Ge", 0.5, 0.75, 0.1777], ["Ge", 0.75, 0.5, 0.1777], ["Ge", 0.125, 0.125, 0.1333], ["Ge", 0.375, 0.375, 0.1333], ["Ge", 0.125, 0.625, 0.1333], ["Ge", 0.375, 0.875, 0.1333], ["Ge", 0.625, 0.125, 0.1333], ["Ge", 0.875, 0.375, 0.1333], ["Ge", 0.625, 0.625, 0.1333], ["Ge", 0.875, 0.875, 0.1333], ["Ge", 0.0044, 0.0005, 0.0913], ["Ge", 0.2504, 0.2452, 0.0868], ["Ge", 0.002, 0.4991, 0.0844], ["Ge", 0.2472, 0.7511, 0.0883], ["Ge", 0.4855, 0.0072, 0.0859], ["Ge", 0.7424, 0.2559, 0.0871], ["Ge", 0.5053, 0.4918, 0.0857], ["Ge", 0.7425, 0.7557, 0.0885], ["Ge", 0.1289, 0.3643, 0.0371], ["Ge", 0.3817, 0.144, 0.0362], ["Ge", 0.1259, 0.8835, 0.0436], ["Ge", 0.3757, 0.6153, 0.0477], ["Ge", 0.6152, 0.3719, 0.03], ["Ge", 0.8758, 0.1248, 0.0501], ["Ge", 0.6046, 0.8765, 0.0431], ["Ge", 0.8732, 0.6371, 0.0446], ["Ge", 0.0005, 0.2209, 0.9959], ["Ge", 0.2238, 0.027, 0.9939], ["Ge", 0.9637, 0.7987, 0.0004], ["Ge", 0.2703, 0.4939, 0.9977], ["Ge", 0.4878, 0.3214, 0.96], ["Ge", 0.7503, 0.0001, 0.0082], ["Ge", 0.5032, 0.7219, 0.9982], ["Ge", 0.7376, 0.5378, 0.9961], ["O", 0.8445, 0.0526, 0.5402], ["O", 0.234, 0.8586, 0.7998], ["O", 0.0048, 0.3165, 0.6793], ["O", 0.3896, 0.4521, 0.9587], ["O", 0.7973, 0.0319, 0.8132], ["O", 0.7325, 0.4222, 0.7957], ["Y", 0.4166, 0.5895, 0.8987], ["O", 0.9825, 0.0133, 0.6713], ["O", 0.6945, 0.1084, 0.975], ["O", 0.1177, 0.8293, 0.8761], ["O", 0.624, 0.8734, 0.9124], ["Y", 0.8874, 0.1684, 0.7031], ["O", 0.7017, 0.7415, 0.4897], ["O", 0.5956, 0.6107, 0.8816], ["O", 0.6467, 0.9168, 0.5509], ["O", 0.478, 0.9651, 0.4922], ["O", 0.4848, 0.7284, 0.7488], ["O", 0.8283, 0.5538, 0.8645], ["O", 0.3062, 0.2462, 0.6251], ["Y", 0.4466, 0.8596, 0.693], ["O", 0.8063, 0.3095, 0.8781], ["Y", 0.4952, 0.8003, 0.5253], ["O", 0.6159, 0.3477, 0.9273], ["O", 0.6884, 0.5228, 0.6979], ["O", 0.549, 0.5275, 0.4937], ["O", 0.9524, 0.4863, 0.7425], ["O", 0.0163, 0.78, 0.9488], ["O", 0.4984, 0.2155, 0.7045], ["O", 0.206, 0.7378, 0.7131], ["Y", 0.5832, 0.5454, 0.6355], ["Hf", 0.7058, 0.973, 0.8681], ["O", 0.6554, 0.7758, 0.6775], ["Y", 0.0736, 0.535, 0.5464], ["O", 0.4151, 0.7369, 0.9524], ["Y", 0.737, 0.7023, 0.9093], ["Hf", 0.8889, 0.5132, 0.8033], ["O", 0.2877, 0.2356, 0.8168], ["Y", 0.3029, 0.6136, 0.6181], ["O", 0.5913, 0.9114, 0.8259], ["O", 0.09, 0.1023, 0.9725], ["Y", 0.1351, 0.1646, 0.5244], ["Y", 0.6556, 0.1066, 0.5404], ["O", 0.0397, 0.0685, 0.8546], ["O", 0.9498, 0.2117, 0.7653], ["Y", 0.2015, 0.0359, 0.8262], ["O", 0.9278, 0.6625, 0.6735], ["Y", 0.427, 0.8277, 0.8055], ["O", 0.0086, 0.8838, 0.5699], ["Y", 0.0946, 0.332, 0.743], ["O", 0.0237, 0.2186, 0.5787], ["Y", 0.9366, 0.0464, 0.5996], ["O", 0.0804, 0.0124, 0.4872], ["Y", 0.9588, 0.7218, 0.6088], ["O", 0.2598, 0.4738, 0.6637], ["O", 0.8398, 0.8427, 0.871], ["O", 0.1462, 0.6882, 0.5824], ["Y", 0.8514, 0.3292, 0.5717], ["O", 0.3599, 0.7727, 0.8752], ["O", 0.6217, 0.1252, 0.8846], ["O", 0.7295, 0.2992, 0.5148], ["O", 0.1985, 0.4832, 0.762], ["O", 0.2924, 0.9576, 0.6685], ["O", 0.4191, 0.2105, 0.9313], ["Y", 0.203, 0.7468, 0.9319], ["O", 0.1798, 0.5874, 0.969], ["Hf", 0.1856, 0.7159, 0.8325], ["O", 0.2169, 0.5803, 0.8776], ["Y", 0.6545, 0.4382, 0.8606], ["Y", 0.8634, 0.468, 0.6759], ["O", 0.8891, 0.8653, 0.4627], ["O", 0.7757, 0.1821, 0.608], ["O", 0.7324, 0.0507, 0.7015], ["Y", 0.4034, 0.3411, 0.575], ["Y", 0.9818, 0.9473, 0.9059], ["O", 0.4587, 0.4493, 0.7237], ["Y", 0.0436, 0.6629, 0.732], ["O", 0.378, 0.023, 0.8558], ["O", 0.6265, 0.135, 0.4685], ["O", 0.8505, 0.9006, 0.9805], ["O", 0.2893, 0.2634, 0.503], ["Y", 0.144, 0.9408, 0.7127], ["O", 0.7397, 0.8583, 0.7518], ["Y", 0.1959, 0.8614, 0.5478], ["Y", 0.9339, 0.4352, 0.9035], ["Y", 0.7029, 0.5764, 0.5365], ["O", 0.916, 0.2816, 0.9532], ["O", 0.2595, 0.2666, 0.7154], ["O", 0.1917, 0.0686, 0.7592], ["Y", 0.3705, 0.1532, 0.7551], ["O", 0.5283, 0.9888, 0.645], ["O", 0.9796, 0.4362, 0.4964], ["Y", 0.2613, 0.4404, 0.8257], ["O", 0.9796, 0.8474, 0.7397], ["Hf", 0.7411, 0.2024, 0.9252], ["O", 0.9818, 0.4632, 0.6024], ["O", 0.0345, 0.6656, 0.8032], ["Hf", 0.3789, 0.3436, 0.6791], ["O", 0.749, 0.2966, 0.6936], ["O", 0.458, 0.9711, 0.7521], ["O", 0.6326, 0.65, 0.9763], ["Y", 0.6319, 0.846, 0.615], ["O", 0.3767, 0.8497, 0.5765], ["O", 0.4322, 0.6752, 0.6619], ["Y", 0.907, 0.1863, 0.8318], ["O", 0.2958, 0.7748, 0.4949], ["O", 0.1309, 0.607, 0.4729], ["O", 0.0064, 0.3956, 0.836], ["Y", 0.6168, 0.1777, 0.6512], ["Y", 0.4372, 0.9204, 0.9098], ["O", 0.217, 0.045, 0.5646], ["O", 0.8829, 0.665, 0.5491], ["O", 0.8397, 0.0755, 0.9005], ["Y", 0.3626, 0.0445, 0.6111], ["Y", 0.1273, 0.338, 0.6252], ["O", 0.4398, 0.5214, 0.5871], ["Y", 0.8759, 0.8295, 0.799], ["O", 0.2642, 0.9416, 0.95], ["O", 0.8162, 0.5419, 0.9477], ["O", 0.8215, 0.8706, 0.6167], ["Y", 0.8302, 0.8809, 0.6913], ["O", 0.3316, 0.6321, 0.8052], ["O", 0.5442, 0.2033, 0.7913], ["O", 0.8064, 0.6577, 0.7831], ["O", 0.4452, 0.4162, 0.8569], ["O", 0.7344, 0.4755, 0.5964], ["Y", 0.6619, 0.68, 0.7368], ["Y", 0.6417, 0.0266, 0.7666], ["Y", 0.4505, 0.205, 0.8579], ["O", 0.6059, 0.6906, 0.5754], ["O", 0.5121, 0.1682, 0.581], ["O", 0.2161, 0.431, 0.5716], ["Y", 0.8354, 0.8613, 0.5319], ["Y", 0.3362, 0.5985, 0.7332], ["O", 0.5216, 0.3567, 0.6381], ["Y", 0.6229, 0.3538, 0.7403], ["O", 0.8597, 0.2086, 0.4477]]}, "structure_after_r2scan": {"lattice_angstrom": [[11.361, 0.0, 0.0], [0.0, 11.361, 0.0], [0.0, 0.0, 31.967]], "sites_fractional": [["Ge", 0.9929, 0.9596, 0.445], ["Ge", 0.3073, 0.2996, 0.4511], ["Ge", 0.0156, 0.4975, 0.4454], ["Ge", 0.2261, 0.7091, 0.4488], ["Ge", 0.5171, 0.0211, 0.4431], ["Ge", 0.7061, 0.2575, 0.4627], ["Ge", 0.4691, 0.4646, 0.4483], ["Ge", 0.7588, 0.7633, 0.4417], ["Ge", 0.1408, 0.3703, 0.4033], ["Ge", 0.3741, 0.1343, 0.4036], ["Ge", 0.1291, 0.8546, 0.401], ["Ge", 0.3762, 0.6158, 0.4037], ["Ge", 0.6175, 0.3729, 0.4033], ["Ge", 0.894, 0.1158, 0.4035], ["Ge", 0.6284, 0.8831, 0.3985], ["Ge", 0.8748, 0.6161, 0.4027], ["Ge", 0.0072, 0.2508, 0.3575], ["Ge", 0.2499, 0.999, 0.3584], ["Ge", 0.9966, 0.7433, 0.3556], ["Ge", 0.2512, 0.5005, 0.3557], ["Ge", 0.4995, 0.2475, 0.3556], ["Ge", 0.7554, 0.0061, 0.3558], ["Ge", 0.4985, 0.7497, 0.3575], ["Ge", 0.7475, 0.4957, 0.3575], ["Ge", 0.125, 0.125, 0.311], ["Ge", 0.375, 0.375, 0.311], ["Ge", 0.125, 0.625, 0.311], ["Ge", 0.375, 0.875, 0.311], ["Ge", 0.625, 0.125, 0.311], ["Ge", 0.875, 0.375, 0.311], ["Ge", 0.625, 0.625, 0.311], ["Ge", 0.875, 0.875, 0.311], ["Ge", 0.0, 0.0, 0.2665], ["Ge", 0.25, 0.25, 0.2665], ["Ge", 0.0, 0.5, 0.2665], ["Ge", 0.25, 0.75, 0.2665], ["Ge", 0.5, 0.0, 0.2665], ["Ge", 0.75, 0.25, 0.2665], ["Ge", 0.5, 0.5, 0.2665], ["Ge", 0.75, 0.75, 0.2665], ["Ge", 0.125, 0.375, 0.2221], ["Ge", 0.375, 0.125, 0.2221], ["Ge", 0.125, 0.875, 0.2221], ["Ge", 0.375, 0.625, 0.2221], ["Ge", 0.625, 0.375, 0.2221], ["Ge", 0.875, 0.125, 0.2221], ["Ge", 0.625, 0.875, 0.2221], ["Ge", 0.875, 0.625, 0.2221], ["Ge", 0.0, 0.25, 0.1777], ["Ge", 0.25, 0.0, 0.1777], ["Ge", 0.0, 0.75, 0.1777], ["Ge", 0.25, 0.5, 0.1777], ["Ge", 0.5, 0.25, 0.1777], ["Ge", 0.75, 0.0, 0.1777], ["Ge", 0.5, 0.75, 0.1777], ["Ge", 0.75, 0.5, 0.1777], ["Ge", 0.125, 0.125, 0.1333], ["Ge", 0.375, 0.375, 0.1333], ["Ge", 0.125, 0.625, 0.1333], ["Ge", 0.375, 0.875, 0.1333], ["Ge", 0.625, 0.125, 0.1333], ["Ge", 0.875, 0.375, 0.1333], ["Ge", 0.625, 0.625, 0.1333], ["Ge", 0.875, 0.875, 0.1333], ["Ge", 0.0019, 0.001, 0.0908], ["Ge", 0.2464, 0.253, 0.0835], ["Ge", 0.9985, 0.5025, 0.0848], ["Ge", 0.2484, 0.7495, 0.0867], ["Ge", 0.4903, 0.009, 0.0853], ["Ge", 0.7412, 0.2608, 0.0871], ["Ge", 0.5079, 0.4914, 0.0882], ["Ge", 0.7461, 0.751, 0.0901], ["Ge", 0.1134, 0.3704, 0.0349], ["Ge", 0.3709, 0.139, 0.0315], ["Ge", 0.1208, 0.8829, 0.0431], ["Ge", 0.3771, 0.6122, 0.0462], ["Ge", 0.6061, 0.3618, 0.0339], ["Ge", 0.8695, 0.1239, 0.0503], ["Ge", 0.6129, 0.8685, 0.0468], ["Ge", 0.8647, 0.6315, 0.0424], ["Ge", 0.9814, 0.2196, 0.9947], ["Ge", 0.2063, 0.0279, 0.9921], ["Ge", 0.9623, 0.7897, 0.002], ["Ge", 0.2724, 0.4826, 0.9952], ["Ge", 0.4511, 0.2555, 0.963], ["Ge", 0.7533, 0.9874, 0.01], ["Ge", 0.5013, 0.7333, 0.0014], ["Ge", 0.7217, 0.5272, 0.9971], ["O", 0.8252, 0.0396, 0.54], ["O", 0.2124, 0.8166, 0.8001], ["O", 0.9662, 0.3109, 0.6777], ["O", 0.367, 0.3938, 0.9604], ["O", 0.7724, 0.009, 0.8116], ["O", 0.6897, 0.4058, 0.7959], ["Y", 0.3621, 0.5332, 0.8967], ["O", 0.9551, 0.0015, 0.6703], ["O", 0.6741, 0.0793, 0.9761], ["O", 0.0977, 0.8009, 0.8749], ["O", 0.5992, 0.8426, 0.9088], ["Y", 0.856, 0.1549, 0.7009], ["O", 0.6874, 0.7288, 0.4897], ["O", 0.5507, 0.5685, 0.8877], ["O", 0.6199, 0.9144, 0.5487], ["O", 0.4538, 0.9438, 0.4834], ["O", 0.4535, 0.7171, 0.7459], ["O", 0.7889, 0.5276, 0.8647], ["O", 0.2752, 0.2366, 0.6262], ["Y", 0.422, 0.8495, 0.6915], ["O", 0.7676, 0.2817, 0.8777], ["Y", 0.4685, 0.7973, 0.5252], ["O", 0.581, 0.2968, 0.9336], ["O", 0.6441, 0.5084, 0.6989], ["O", 0.5302, 0.5124, 0.4956], ["O", 0.9053, 0.4692, 0.7412], ["O", 0.0201, 0.7639, 0.9519], ["O", 0.4598, 0.1993, 0.703], ["O", 0.1728, 0.724, 0.7063], ["Y", 0.5519, 0.5452, 0.635], ["Hf", 0.6831, 0.9411, 0.8655], ["O", 0.6256, 0.761, 0.6743], ["Y", 0.0559, 0.5275, 0.5432], ["O", 0.4062, 0.7935, 0.964], ["Y", 0.6969, 0.6695, 0.9076], ["Hf", 0.8458, 0.4939, 0.8027], ["O", 0.2706, 0.2064, 0.8111], ["Y", 0.2712, 0.5996, 0.616], ["O", 0.5781, 0.8785, 0.8206], ["O", 0.081, 0.1118, 0.9732], ["Y", 0.1107, 0.1611, 0.5254], ["Y", 0.6421, 0.1031, 0.5442], ["O", 0.0132, 0.0392, 0.8536], ["O", 0.9222, 0.1911, 0.7624], ["Y", 0.1771, 0.9921, 0.8257], ["O", 0.8944, 0.6473, 0.6736], ["Y", 0.4033, 0.7963, 0.808], ["O", 0.9852, 0.8696, 0.5698], ["Y", 0.052, 0.3252, 0.7414], ["O", 0.9985, 0.2162, 0.579], ["Y", 0.921, 0.0329, 0.5997], ["O", 0.0732, 0.9983, 0.4903], ["Y", 0.9359, 0.7032, 0.6078], ["O", 0.2303, 0.463, 0.6635], ["O", 0.8164, 0.812, 0.8704], ["O", 0.1213, 0.6805, 0.5808], ["Y", 0.8273, 0.3214, 0.5755], ["O", 0.3214, 0.7222, 0.8789], ["O", 0.5872, 0.0842, 0.8861], ["O", 0.7183, 0.2981, 0.5166], ["O", 0.1527, 0.486, 0.7555], ["O", 0.2687, 0.9544, 0.6694], ["O", 0.3899, 0.1524, 0.9276], ["Y", 0.2106, 0.7617, 0.9335], ["O", 0.2368, 0.5776, 0.9534], ["Hf", 0.1588, 0.6759, 0.8339], ["O", 0.1914, 0.5103, 0.8609], ["Y", 0.6189, 0.4092, 0.8615], ["Y", 0.8205, 0.4557, 0.6769], ["O", 0.8749, 0.8614, 0.4647], ["O", 0.7511, 0.1672, 0.6076], ["O", 0.7053, 0.0368, 0.7], ["Y", 0.3789, 0.3353, 0.5772], ["Y", 0.9571, 0.9121, 0.9042], ["O", 0.4024, 0.4176, 0.7357], ["Y", 0.0173, 0.6382, 0.7323], ["O", 0.3571, 0.9852, 0.8538], ["O", 0.6127, 0.1276, 0.4719], ["O", 0.8575, 0.8981, 0.98], ["O", 0.2684, 0.2586, 0.5034], ["Y", 0.1134, 0.9177, 0.7092], ["O", 0.7167, 0.8408, 0.7485], ["Y", 0.1678, 0.858, 0.5463], ["Y", 0.9001, 0.4073, 0.8996], ["Y", 0.6808, 0.5667, 0.5378], ["O", 0.8883, 0.258, 0.9512], ["O", 0.2135, 0.2468, 0.7146], ["O", 0.1668, 0.026, 0.7593], ["Y", 0.3328, 0.1224, 0.7506], ["O", 0.5038, 0.981, 0.6441], ["O", 0.971, 0.4277, 0.4921], ["Y", 0.2747, 0.4156, 0.8077], ["O", 0.9541, 0.8244, 0.7377], ["Hf", 0.7134, 0.1701, 0.9245], ["O", 0.9594, 0.4607, 0.5998], ["O", 0.9978, 0.6468, 0.8045], ["Hf", 0.3415, 0.3262, 0.6812], ["O", 0.7122, 0.2831, 0.6935], ["O", 0.4323, 0.9522, 0.7505], ["O", 0.6204, 0.646, 0.9773], ["Y", 0.6089, 0.8447, 0.6135], ["O", 0.3522, 0.8575, 0.5748], ["O", 0.3988, 0.6592, 0.6624], ["Y", 0.8844, 0.1622, 0.8293], ["O", 0.278, 0.7604, 0.4972], ["O", 0.1148, 0.607, 0.4704], ["O", 0.9498, 0.3667, 0.8324], ["Y", 0.5888, 0.1695, 0.651], ["Y", 0.4315, 0.9443, 0.9157], ["O", 0.18, 0.0413, 0.5679], ["O", 0.861, 0.6509, 0.5487], ["O", 0.8122, 0.0443, 0.8983], ["Y", 0.3352, 0.0375, 0.6118], ["Y", 0.0992, 0.3358, 0.6257], ["O", 0.4157, 0.5186, 0.5859], ["Y", 0.8512, 0.8085, 0.7971], ["O", 0.237, 0.9519, 0.945], ["O", 0.7927, 0.518, 0.9475], ["O", 0.8001, 0.8583, 0.6156], ["Y", 0.8071, 0.8635, 0.6897], ["O", 0.3158, 0.6083, 0.8011], ["O", 0.5253, 0.1782, 0.7886], ["O", 0.7635, 0.6435, 0.7864], ["O", 0.4244, 0.3766, 0.8537], ["O", 0.7097, 0.4643, 0.5994], ["Y", 0.6327, 0.6688, 0.7365], ["Y", 0.617, 0.0035, 0.7655], ["Y", 0.4262, 0.1739, 0.8511], ["O", 0.5854, 0.6855, 0.5755], ["O", 0.4889, 0.1637, 0.5827], ["O", 0.1935, 0.4264, 0.5732], ["Y", 0.8093, 0.8514, 0.5334], ["Y", 0.3086, 0.5939, 0.7271], ["O", 0.483, 0.3572, 0.6412], ["Y", 0.5815, 0.3345, 0.7423], ["O", 0.8453, 0.2024, 0.4475]]}, "definitions": "The barrier for holes is the channel's valence edge less the insulator's, and that for electrons is the insulator's conduction edge less the channel's. By our own rule, the glass's valence edge passes over one filled level for every 20 anions, which in oxides usually puts it 0.2 to 0.7 eV under the highest, and with nitrogen can put it further. Its conduction edge passes over up to as many empty levels that are spread over fewer than ten atoms.", "run_times": ["r²SCAN and HSE06 on the channel's crystal in our DFT code (8 atoms): 44 s on 16 vCPUs (Intel Xeon).", "melt, quench and vibrations of the glass with PET-MAD, 6 runs (102 atoms): 1,525 to 1,653 s each on 4 vCPUs (AMD EPYC).", "r²SCAN relaxation of the glass in our DFT code, 6 runs (102 atoms): 103 to 610 s each on 16 vCPUs (AMD EPYC, Intel Xeon).", "levels of the glass in our DFT code, once with HSE06 and twice with dielectric-dependent PBE0, 6 runs (102 atoms): 237 to 523 s each on 16 vCPUs (AMD EPYC).", "melt and quench of the insulator on the channel with PET-MAD, 4 runs (224 atoms): 801 to 3,986 s each on 16 vCPUs (AMD EPYC, Intel Xeon).", "r²SCAN dynamics of the stack in our DFT code, 156 runs (224 atoms): 740 to 5,703 s each on 16 vCPUs (AMD EPYC, Intel Xeon).", "r²SCAN relaxation of the stack in our DFT code, 8 runs (224 atoms): 270 to 1,154 s each on 16 vCPUs (AMD EPYC, Intel Xeon)."]}